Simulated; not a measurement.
{"material": "amorphous SiO₂/largely crystalline HfO₂ with an oxide layer of 50% Ce and 50% Gd", "family": "dipole layers between amorphous silica and largely crystalline hafnia", "design": {"dopant": "Ce", "codopant": "Gd", "share": 50}, "added_cations_1e14_per_cm2": {"Ce": 3.63, "Gd": 3.63}, "method": "Learned potentials made this structure. NEP89 quenched the two films, and PET-MAD relaxed them, and then, with every mass set to 25 u, melted the middle of the stack at 5000 K, held it at 3200 K for 4.5 ps, cooled it to 1400 K in 9 ps and then to 100 K, and relaxed it. r²SCAN in VASP at 420 eV (PAW, Γ point, dipole correction) then relaxed it for up to 12 steps, towards 0.12 eV/Å. Atoms tagged 0 stayed where the potentials put them, and those tagged 2 moved as one body. A threshold shift is the vacuum step of a blank, which is the same stack with a layer of HfO₂, less this stack's. The learned potential is poor for open 4f shells, so it melted Y in place of Gd, and only the DFT relaxation tells the two apart. There Gd is trivalent, with its 4f electrons held in the core, so their levels are left out of the gap. Our DFT code has no PAW file of Eu, Gd or Yb with 4f in the core, so VASP calculated these cells. The undoped ones are our DFT code's.", "check_against_measurements": "This method missed its check: for six elements, differences between mean shifts were 0.32 V off, where 0.25 was allowed and predicting no change gives 0.44. That supports a large change's direction, and not its size. The other quantities are unchecked. No measured shift was compared for Ce. Measured with Gd alone, in other stacks: about −0.35 V from a cap of unknown dose, though +0.11 V without the gate's silicon overlayer (Caraveo-Frescas et al., Applied Physics Letters, 2012).", "limits": "There is no silicon channel, gate metal or fixed charge, and the layer was put at the interface by hand. The potentials have no explicit long-range electrostatics. PET-MAD's energies favour large dipoles more than r²SCAN's do, so it probably exaggerates differences between layers. The slab's free faces can set its gap. The melt's height is fixed by an assumed volume for each oxide, which the added thickness mostly repeats.", "note": "This is one small glass. Its step scatters from glass to glass by 0.6 to 1.2 V, depending on the layer, so only the mean of many is a prediction. A state's shares are of its weight inside VASP's PAW spheres, and another division would give other shares.", "zero_of_the_shifts": "The blank only adds HfO₂ to HfO₂, which should shift nothing, yet its vacuum step lies 0.26 ± 0.05 V from that of the stack with no layer, for an unknown cause. So the zero of these shifts is unsure by about that much, and those from the blank were mostly more negative than the measured ones.", "threshold_shift_of_all_cells_V": {"mean": -0.372, "standard_error": 0.061, "cells": 125, "mean_from_the_stack_with_no_layer": -0.116}, "r2SCAN": {"vacuum_step_hafnia_less_silica_eV": -1.756, "slab_gap_eV": 1.77, "highest_filled_state_shares": {"Si": 0.01, "O": 0.99, "Hf": 0.0, "Gd": 0.0, "Ce": 0.0}, "lowest_empty_state_shares": {"Si": 0.0, "O": 0.01, "Hf": 0.0, "Gd": 0.0, "Ce": 0.99}, "threshold_shift_V": 0.276, "largest_force_left_eV_per_angstrom": 0.16, "dopants": {"Ce": {"effective_coordination_number": 5.14, "oxygen_bond_angstrom": 2.247, "share_of_its_oxygens_on_Si": 0.5, "share_of_its_oxygens_on_Hf": 0.4}, "Gd": {"effective_coordination_number": 5.57, "oxygen_bond_angstrom": 2.302, "share_of_its_oxygens_on_Si": 0.47, "share_of_its_oxygens_on_Hf": 0.35}}, "Si_O_Si_bridges": 41, "oxygens_on_one_Si": 14, "O_O_bonds": 0}, "structure_from_the_learned_potentials": {"cell_angstrom": [10.5, 10.5, 29.0], "elements": "Si O Si O O O O O O Si O O Si O O O Si O O O Si O O O Si O O O O O Si O Si Si Si Si Si Si O O O O O Si Si O O O Si O O Si O Si Si O O Si O Si O O O O Si O O O O O Si O O Hf O O O O O O O O Hf Hf O Hf O O Hf O O O O O O O O O Hf Hf Hf Hf Hf Hf Hf O Hf O O O O O Hf Hf Hf Hf O O O Hf O O O Hf O O O Hf O O O O O Hf Hf O O O O Hf O Hf O O O O O O O O Gd Gd O O O O Ce Gd Ce O Ce O O Ce O Gd", "tags": "0010100110000100011111110000010100001110001101101101011001100100011011102112212211121121212121122212121112211112112122112222112222121221121212211111111111111111111111", "positions_angstrom": [[4.132, 8.754, 5.705], [2.688, 8.373, 5.003], [0.031, 7.46, 13.468], [7.721, 10.191, 6.066], [5.043, 1.818, 9.91], [3.812, 10.216, 6.313], [1.936, 1.716, 5.824], [3.511, 3.571, 9.614], [0.451, 8.95, 14.012], [5.612, 3.394, 6.417], [0.353, 2.418, 7.913], [10.269, 0.332, 6.42], [8.254, 7.881, 8.241], [9.296, 3.127, 10.085], [8.756, 3.938, 7.676], [3.432, 5.638, 8.123], [9.342, 2.672, 8.507], [3.944, 8.484, 12.124], [0.81, 6.354, 14.403], [4.298, 2.503, 12.602], [4.095, 7.22, 11.205], [6.107, 4.578, 10.102], [5.53, 4.494, 13.734], [1.28, 6.388, 9.607], [0.407, 1.832, 6.375], [3.043, 1.366, 8.093], [9.001, 9.326, 8.223], [4.945, 4.82, 5.994], [0.233, 7.231, 5.325], [6.413, 8.62, 16.633], [9.237, 6.753, 5.763], [3.6, 7.65, 9.692], [8.638, 3.799, 6.049], [2.546, 6.866, 8.748], [3.883, 5.871, 6.568], [1.753, 7.31, 5.851], [1.344, 6.112, 11.19], [5.224, 2.908, 13.881], [2.522, 1.51, 10.996], [9.83, 2.774, 5.548], [2.514, 5.866, 5.673], [5.71, 3.415, 8.021], [9.004, 1.393, 15.263], [2.771, 1.886, 12.642], [7.04, 8.724, 5.847], [5.68, 6.737, 11.234], [0.781, 7.406, 12.003], [8.46, 1.379, 8.029], [5.154, 3.433, 9.505], [8.998, 7.003, 13.435], [4.424, 7.41, 6.593], [9.371, 4.152, 11.387], [5.634, 8.903, 5.043], [6.895, 5.954, 10.475], [7.34, 8.631, 15.293], [9.16, 6.843, 7.386], [8.917, 5.226, 5.336], [3.386, 1.915, 9.654], [7.7, 7.052, 9.546], [3.354, 1.25, 6.524], [6.888, 8.104, 7.369], [0.348, 4.861, 11.404], [7.098, 3.296, 5.752], [4.581, 2.198, 6.013], [8.854, 0.055, 7.179], [2.749, 0.587, 13.615], [6.549, 1.328, 16.461], [1.863, 7.658, 7.47], [8.129, 5.294, 11.358], [4.218, 2.691, 15.153], [7.378, 1.128, 15.101], [8.114, 7.74, 5.1], [9.166, 1.519, 23.942], [6.719, 1.54, 18.511], [8.378, 5.01, 20.265], [6.357, 1.516, 23.993], [9.167, 5.021, 23.94], [5.407, 5.037, 19.99], [1.427, 3.267, 22.181], [3.922, 8.517, 23.944], [8.195, 6.804, 18.221], [8.09, 3.258, 18.289], [1.58, 8.554, 18.569], [10.461, 10.266, 23.569], [5.314, 1.553, 20.102], [4.243, 3.287, 19.83], [3.917, 1.524, 23.938], [8.911, 4.79, 15.37], [7.794, 1.518, 22.47], [0.9, 8.22, 16.738], [3.958, 6.766, 21.984], [1.53, 1.253, 16.433], [9.173, 8.519, 23.943], [1.76, 3.007, 13.363], [0.075, 8.495, 19.934], [3.914, 5.021, 23.944], [6.356, 5.017, 23.994], [3.952, 3.274, 21.984], [6.749, 4.962, 18.314], [5.211, 6.768, 23.569], [6.73, 8.654, 18.654], [2.546, 5.019, 22.468], [9.33, 3.148, 19.851], [9.362, 6.818, 19.831], [4.191, 6.786, 19.89], [6.677, 3.268, 22.18], [10.464, 6.768, 23.565], [1.018, 4.518, 16.228], [5.586, 3.265, 18.249], [8.017, 1.526, 20.284], [0.024, 1.446, 20.14], [9.203, 3.266, 21.986], [1.979, 4.879, 18.056], [1.458, 1.57, 18.667], [7.794, 5.018, 22.469], [4.164, 10.304, 19.905], [9.206, 10.266, 21.985], [1.108, 5.018, 23.991], [2.926, 6.949, 18.279], [9.416, 10.254, 19.837], [1.107, 1.517, 23.997], [6.363, 8.519, 23.995], [6.68, 10.267, 22.177], [5.207, 3.268, 23.567], [8.041, 10.282, 18.371], [5.324, 8.57, 20.145], [6.682, 6.769, 22.183], [5.214, 10.266, 23.568], [1.43, 10.268, 22.181], [3.957, 10.264, 21.986], [3.573, 6.806, 14.471], [9.207, 6.769, 21.983], [0.492, 3.455, 18.732], [2.55, 8.519, 22.469], [2.543, 1.518, 22.47], [2.754, 1.506, 20.33], [2.815, 4.999, 20.144], [1.433, 6.77, 22.175], [0.356, 6.188, 18.571], [10.457, 3.266, 23.57], [6.567, 7.443, 14.487], [7.799, 8.518, 22.47], [1.114, 8.516, 23.992], [2.789, 10.285, 18.36], [5.603, 6.863, 18.366], [2.81, 8.522, 20.352], [3.774, 9.375, 15.648], [8.849, 8.373, 15.823], [2.955, 3.011, 18.233], [7.267, 10.08, 14.572], [10.249, 3.159, 14.73], [10.027, 6.465, 16.42], [5.459, 10.33, 18.328], [9.158, 3.551, 12.863], [6.374, 5.41, 16.395], [3.476, 5.164, 16.559], [7.497, 5.452, 13.985], [10.383, 10.023, 15.97], [2.673, 4.909, 14.617], [2.949, 6.008, 11.628], [4.838, 6.987, 16.22], [6.641, 2.1, 13.999], [8.064, 8.488, 20.307], [3.67, 0.829, 16.188], [0.237, 10.352, 18.224], [2.734, 8.89, 13.748]]}, "structure_after_r2SCAN": {"cell_angstrom": [10.5, 10.5, 29.0], "elements": "Si O Si O O O O O O Si O O Si O O O Si O O O Si O O O Si O O O O O Si O Si Si Si Si Si Si O O O O O Si Si O O O Si O O Si O Si Si O O Si O Si O O O O Si O O O O O Si O O Hf O O O O O O O O Hf Hf O Hf O O Hf O O O O O O O O O Hf Hf Hf Hf Hf Hf Hf O Hf O O O O O Hf Hf Hf Hf O O O Hf O O O Hf O O O Hf O O O O O Hf Hf O O O O Hf O Hf O O O O O O O O Gd Gd O O O O Ce Gd Ce O Ce O O Ce O Gd", "tags": "0010100110000100011111110000010100001110001101101101011001100100011011102112212211121121212121122212121112211112112122112222112222121221121212211111111111111111111111", "positions_angstrom": [[4.132, 8.754, 5.705], [2.688, 8.373, 5.003], [0.104, 7.518, 13.332], [7.721, 10.191, 6.066], [5.09, 1.758, 9.86], [3.812, 10.216, 6.313], [1.936, 1.716, 5.824], [3.55, 3.528, 9.663], [0.438, 9.029, 13.865], [5.612, 3.394, 6.417], [0.353, 2.418, 7.913], [10.269, 0.332, 6.42], [8.254, 7.881, 8.241], [9.323, 3.126, 10.084], [8.756, 3.938, 7.676], [3.432, 5.638, 8.123], [9.342, 2.672, 8.507], [4.007, 8.495, 12.114], [1.102, 6.521, 14.209], [4.398, 2.427, 12.476], [4.115, 7.234, 11.184], [6.174, 4.494, 10.143], [5.662, 4.445, 13.56], [1.29, 6.304, 9.563], [0.407, 1.832, 6.375], [3.043, 1.366, 8.093], [9.001, 9.326, 8.223], [4.945, 4.82, 5.994], [0.233, 7.231, 5.325], [6.566, 8.589, 16.491], [9.237, 6.753, 5.763], [3.57, 7.671, 9.697], [8.638, 3.799, 6.049], [2.546, 6.866, 8.748], [3.883, 5.871, 6.568], [1.753, 7.31, 5.851], [1.346, 6.115, 11.152], [5.351, 2.869, 13.715], [2.584, 1.388, 10.966], [9.83, 2.774, 5.548], [2.514, 5.866, 5.673], [5.71, 3.415, 8.021], [9.081, 1.338, 15.127], [2.887, 1.777, 12.576], [7.04, 8.724, 5.847], [5.67, 6.698, 11.162], [0.752, 7.472, 11.826], [8.46, 1.379, 8.029], [5.195, 3.386, 9.514], [9.136, 6.902, 13.416], [4.424, 7.41, 6.593], [9.404, 4.144, 11.381], [5.634, 8.903, 5.043], [6.919, 5.914, 10.466], [7.473, 8.568, 15.136], [9.16, 6.843, 7.386], [8.917, 5.226, 5.336], [3.432, 1.865, 9.636], [7.709, 7.019, 9.534], [3.354, 1.25, 6.524], [6.888, 8.104, 7.369], [0.378, 4.859, 11.447], [7.098, 3.296, 5.752], [4.581, 2.198, 6.013], [8.854, 0.055, 7.179], [2.933, 0.505, 13.606], [6.654, 1.238, 16.298], [1.863, 7.658, 7.47], [8.17, 5.286, 11.356], [4.345, 2.691, 14.995], [7.475, 1.047, 14.931], [8.114, 7.74, 5.1], [9.419, 1.455, 23.723], [6.954, 1.47, 18.329], [8.613, 4.948, 20.04], [6.61, 1.453, 23.774], [9.42, 4.957, 23.721], [5.651, 4.962, 19.805], [1.68, 3.204, 21.962], [4.175, 8.454, 23.724], [8.485, 6.753, 18.028], [8.347, 3.17, 18.083], [1.845, 8.533, 18.378], [10.714, 10.202, 23.35], [5.552, 1.502, 19.904], [4.495, 3.226, 19.629], [4.17, 1.46, 23.719], [9.154, 4.692, 15.321], [8.047, 1.454, 22.25], [1.147, 8.233, 16.546], [4.211, 6.703, 21.765], [1.636, 1.291, 16.282], [9.426, 8.456, 23.724], [1.884, 2.903, 13.278], [0.321, 8.433, 19.723], [4.167, 4.957, 23.725], [6.609, 4.953, 23.775], [4.205, 3.211, 21.764], [7.017, 4.881, 18.153], [5.464, 6.704, 23.35], [6.997, 8.579, 18.48], [2.799, 4.955, 22.248], [9.568, 3.083, 19.646], [9.631, 6.764, 19.634], [4.463, 6.725, 19.694], [6.93, 3.204, 21.961], [10.717, 6.704, 23.346], [1.27, 4.525, 16.022], [5.852, 3.201, 18.08], [8.262, 1.449, 20.07], [0.258, 1.409, 19.946], [9.456, 3.203, 21.767], [2.224, 4.82, 17.876], [1.704, 1.535, 18.508], [8.047, 4.954, 22.25], [4.424, 10.239, 19.71], [9.459, 10.203, 21.766], [1.36, 4.955, 23.772], [3.233, 6.942, 18.066], [9.672, 10.195, 19.642], [1.36, 1.453, 23.778], [6.616, 8.456, 23.776], [6.933, 10.203, 21.958], [5.459, 3.204, 23.348], [8.364, 10.205, 18.116], [5.57, 8.484, 19.963], [6.935, 6.706, 21.964], [5.467, 10.202, 23.348], [1.683, 10.205, 21.962], [4.21, 10.201, 21.767], [3.832, 6.719, 14.34], [9.46, 6.706, 21.764], [0.741, 3.422, 18.555], [2.802, 8.455, 22.25], [2.796, 1.455, 22.251], [3.005, 1.449, 20.137], [3.069, 4.949, 19.922], [1.686, 6.706, 21.956], [0.648, 6.146, 18.401], [10.71, 3.203, 23.35], [6.705, 7.355, 14.371], [8.052, 8.454, 22.251], [1.366, 8.453, 23.773], [3.066, 10.272, 18.151], [5.911, 6.777, 18.224], [3.053, 8.481, 20.14], [3.931, 9.289, 15.575], [8.973, 8.315, 15.69], [3.196, 2.957, 18.042], [7.381, 10.005, 14.382], [10.445, 3.037, 14.651], [10.246, 6.445, 16.262], [5.789, 10.244, 18.24], [9.201, 3.51, 12.845], [6.632, 5.321, 16.24], [3.698, 5.104, 16.386], [7.658, 5.345, 13.998], [10.424, 10.018, 15.906], [2.87, 4.868, 14.421], [2.943, 6.039, 11.641], [5.011, 6.932, 16.127], [6.737, 2.021, 13.835], [8.325, 8.437, 20.107], [3.776, 0.794, 15.954], [0.547, 10.294, 18.11], [2.755, 8.712, 13.776]]}, "run_times": ["melt and quench of 2 cells with the learned potential PET-MAD, 64 runs (166 atoms): 2,301 to 6,951 s each on 4 vCPUs (AMD EPYC, Intel Xeon).", "r²SCAN relaxation in VASP, 128 runs (166 atoms): 1,410 to 22,341 s each on 16 vCPUs (AMD EPYC, Intel Xeon).", "HSE06 single point in VASP, 4 runs (166 atoms): 1,555 to 2,785 s each on 16 vCPUs (AMD EPYC, Intel Xeon)."]}